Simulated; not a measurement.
{"formula": "NiPd5Pt6", "space_group": "Immm", "property": "magnetic ground state among collinear orders", "method": {"name": "r²SCAN", "program": "dft", "known_error": "On metals of V to Ni other than oxides and halides in our tests, it told rightly whether a magnet has a net moment or is an antiferromagnet in 82 of 96, made strong magnets' net moments 14% too large on average, and gave moments to 13 of 22 that have no magnetic order. Its competing phases and elements may have used any of our builds. Put on one zero, their energies agreed within 0.13 meV per atom in nine of ten, but about one magnetic run in fifty ended in another state."}, "notes": ["The moments are spins alone, and a site's is that within a sphere whose radius is about 0.4 of its atom's shortest bond.", "A label such as Pd1 counts that element's sites, in the structure's order.", "The values with spin–orbit coupling rest on a further run, with no atom moved and the spins started along c. All the others leave it out.", "Moments that are too large can reverse the polarisation's sign, as they do in iron.", "In our tests r²SCAN made most magnetic metals' net moments too large, a few by over half. A weak moment can be several times too large, and even a large one may not be real."], "caution": "Some of these results are doubtful; see the notes after them.", "values": {"magnetic_order": "ferromagnetic", "kind_of_order_is_decided_in_this_method": false, "net_moment_μB_per_formula_unit": 4.04, "magnetisation_T": 0.26, "site_moments_μB": {"Ni": 1.22, "Pd1": 0.22, "Pd2": 0.26, "Pd3": 0.26, "Pt1": 0.32, "Pt2": 0.27}, "spin_polarisation_at_fermi_level_percent": -24, "with_spin_orbit": {"sizes_of_spin_moments_μB": {"Ni": 1.16, "Pd": 0.15, "Pt": 0.21}, "net_spin_moment_μB_per_formula_unit": 3.04}, "without_it_on_the_same_k_points": {"sizes_of_spin_moments_μB": {"Ni": 1.22, "Pd": 0.24, "Pt": 0.29}, "net_spin_moment_μB_per_formula_unit": 4.0}, "list_of_orders_from_another_structure_or_filling": [{"order": "spins opposed in none of the Ni–Ni pairs at 3.88 Å and 1/4 at 7.31 Å", "energy_meV_per_magnetic_atom": -7.9}, {"order": "parallel spins", "energy_meV_per_magnetic_atom": 0}, {"order": "spins opposed in none of the Ni–Ni pairs at 3.88 Å and half at 7.31 Å", "energy_meV_per_magnetic_atom": 9.3}, {"order": "spins opposed in all of the Ni–Ni pairs at 3.88 Å and half at 7.31 Å", "energy_meV_per_magnetic_atom": 35}]}, "structure": {"cell": {"a": 3.882, "b": 7.824, "c": 11.711}, "sites": [["Ni", "2a", 0, 0, 0], ["Pd", "2d", 0.5, 0, 0.5], ["Pd", "4i", 0, 0, 0.3358], ["Pd", "4j", 0.5, 0, 0.1657], ["Pt", "4h", 0, 0.2594, 0.5], ["Pt", "8l", 0, 0.2459, 0.1647]], "relaxed_in": "r²SCAN", "starting_structure": "a calculated one from the Alexandria database"}, "ground_state": {"method": "r²SCAN", "program": "dft", "energy_above_hull_meV_per_atom": 17}, "notes_on_the_results": {"notes": ["Opposed spins lay about as low or lower in the rougher runs, and that order may not have been relaxed in the structure by which parallel spins then gained, so the kind of order isn't decided.", "By their coarse meshes of k-points, the list's energies can be several meV off.", "The runs in the list of orders had another structure, spin state or filling of the orbitals than the ground state, so their energies don't measure the coupling of its spins.", "The polarisation is averaged over about 0.1 eV, and is negative since it favours the minority spin.", "This is the lowest state found from seven collinear starts. The list's distances and energies, per Ni, are from rougher runs with fewer k-points, on the structure to which parallel spins first relaxed. With the two compared states relaxed and with the full k-points, the best other state of short period (spins opposed in none of the pairs at 3.88 Å and half at 7.31 Å) lies 30 meV per Ni higher. An order that turns over less often, as with two layers up and two down, or unevenly, as with one spin in four, lies closer to parallel spins, at +13.0 meV per Ni with the full k-points, but isn't counted as the best other state. The list leaves out further states, from +53 up.", "Parallel spins gain 25 meV per Ni by a distortion that changes the crystal's symmetry, to which an opposed order led.", "A distortion to a lower symmetry shifts atoms by up to 0.01 Å, which is averaged out in the structure that is given.", "Another order, which lay 9.3 meV per Ni above parallel spins in the rougher runs, has no final run on this state's structure. So their lead may be smaller."]}}